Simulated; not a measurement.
{"formula": "In2Sn3S7", "space_group": "P2_1/m", "property": "spin–orbit splittings at the band edges", "method": {"name": "r²SCAN with spin–orbit coupling", "program": "dft", "known_error": "In our tests on 11 semiconductors with no atom heavier than tellurium, r²SCAN's split-off energies were typically 5% under the measured ones (in Carrier and Wei, arXiv:cond-mat/0403409), while its gaps are usually too narrow, and its spin splittings have had only one test against measurement (Sakano et al., arXiv:1205.3005)."}, "notes": ["The bands, and so the gap, were made self-consistent with spin–orbit coupling, with no atom moved.", "The crystal has an inversion, which with time reversal keeps every level twofold, so no band's spins are split.", "Coordinates of k are in the reciprocal axes of the conventional cell."], "structure": {"cell": {"a": 11.529, "b": 3.791, "c": 13.237, "beta": 105.67}, "sites": [["In", "2e", 0.0193, 0.25, 0.1247], ["In", "2e", 0.9717, 0.25, 0.6095], ["Sn", "2e", 0.302, 0.25, -0.0152], ["Sn", "2e", 0.3414, 0.25, 0.7202], ["Sn", "2e", 0.3894, 0.25, 0.389], ["S", "2e", 0.1053, 0.25, 0.8191], ["S", "2e", 0.1555, 0.25, 0.3275], ["S", "2e", 0.5892, 0.25, 0.734], ["S", "2e", 0.6037, 0.25, 0.1266], ["S", "2e", 0.6195, 0.25, 0.475], ["S", "2e", 0.8603, 0.25, 0.9394], ["S", "2e", 0.8833, 0.25, 0.4104]], "relaxed_in": "r²SCAN", "starting_structure": "a calculated one from the Materials Project"}, "values": {"r²SCAN_gap_without_the_coupling_eV": 0.69, "r²SCAN_gap_with_the_coupling_eV": 0.69, "valence_top_at": "near k = (0.21, 0, −0.17)", "conduction_bottom_at": "near k = (0, 0.46, 0.5)", "valence_spin_splitting_meV": 0, "valence_spin_splitting_coefficient_α_eV_Å": 0, "conduction_spin_splitting_meV": 0, "conduction_spin_splitting_coefficient_α_eV_Å": 0}, "ground_state": {"method": "r²SCAN", "program": "dft", "energy_above_hull_meV_per_atom": 41, "magnetic_order": "none"}, "notes_on_the_results": {"notes": ["Without the coupling, neither edge is a threefold level that lies clear of the other bands, so no split-off energy is given.", "The remaining notes are on the crystal's structure and ground state.", "At its size, the gap in r²SCAN is typically 20 to 40% too narrow, by our tests, and can be under half the real one."]}, "run_times": {"this_property": ["r²SCAN+SOC single point with band energies (24 atoms, 36 k-points, with a search for the band edges over many further k-points): 30 s on 16 vCPUs (AMD EPYC)."]}}